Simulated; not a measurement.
{"formula": "Ba6Ca2Ru3TaO18", "space_group": "P3m1", "property": "lattice thermal conductivity", "of": {"temperature_K": 300}, "method": {"name": "harmonic phonons by finite displacements in r²SCAN", "program": "Our DFT code for the forces and phonopy 4.13 for the interpolation, with our own scripts for the force constants and sums", "known_error": "In our tests of r²SCAN, 11 of 136 crystals with a measured structure had an imaginary mode, and in 7 crystals whose lowest mode was at 20i to 73i cm⁻¹, VASP's lay within 9 cm⁻¹ of it."}, "notes": ["Its magnetic state has less symmetry than its space group, as has any distortion that comes with it, which can split modes, and where it makes two kinds of one named point, the softer is listed.", "The values leave out spin–orbit coupling.", "The remaining notes are on the crystal's structure and ground state.", "The magnetic orders were compared without spin–orbit coupling, which is strong on Ru, and can change which is lowest.", "r²SCAN can choose the wrong magnetic order, or give one to a crystal that really has none."], "caution": "Some of these results are doubtful; see the notes after them.", "structure": {"cell": {"a": 5.929, "c": 14.713}, "sites": [["Ba", "1a", 0, 0, 0], ["Ba", "1a", 0, 0, 0.4952], ["Ba", "1b", "1/3", "2/3", 0.1462], ["Ba", "1b", "1/3", "2/3", 0.8367], ["Ba", "1c", "2/3", "1/3", 0.3378], ["Ba", "1c", "2/3", "1/3", 0.64], ["Ca", "1a", 0, 0, 0.2488], ["Ca", "1a", 0, 0, 0.7458], ["Ru", "1b", "1/3", "2/3", 0.4065], ["Ru", "1b", "1/3", "2/3", 0.5884], ["Ru", "1c", "2/3", "1/3", 0.0931], ["Ta", "1c", "2/3", "1/3", 0.903], ["O", "3d", 0.1775, 0.8225, 0.3398], ["O", "3d", 0.1787, 0.8213, 0.6575], ["O", "3d", 0.4843, 0.5157, 0.4982], ["O", "3d", 0.517, 0.483, 1.0018], ["O", "3d", 0.8218, 0.1782, 0.1614], ["O", "3d", 0.8272, 0.1728, 0.8403]], "relaxed_in": "r²SCAN", "starting_structure": "a calculated one from the Materials Project"}, "values": {"conductivity_W_per_m_K": null}, "ground_state": {"method": "r²SCAN", "program": "our DFT code", "energy_above_hull_meV_per_atom": 10, "magnetic_order": "antiferromagnetic"}, "notes_on_the_results": {"notes": ["No conductivity was calculated, since the Boltzmann equation needs every phonon to be real.", "There are imaginary modes at 2 of the 6 wavevectors that were calculated. The lowest calculated mode is 66i cm⁻¹ at Γ. It has 100% of its kinetic energy on O, and moves the atoms mostly perpendicular to c. O moves furthest. So the crystal would distort at 0 K, unless zero-point motion prevents it. Heat can make such a structure stable, which harmonic phonons can't show.", "The remaining notes are on the crystal's structure and ground state.", "Without a U, the gap in r²SCAN of a compound with moments on an open d shell can be several times too narrow."]}, "run_times": {"this_property": ["Our DFT code, r²SCAN single point, 451 runs (spin-polarised): from 57 s (60 atoms, 32 k-points) to 15 min (120 atoms, 16 k-points) on 16 vCPUs, summing to 23 h.", "Our DFT code, PBEsol+U single point, 2 runs (60 atoms, spin-polarised): 99 s (15 k-points) and 1.8 min (60 k-points) on 16 vCPUs (Intel Xeon).", "Our DFT code, PBEsol+U relaxation (60 atoms, 15 k-points, spin-polarised, 10 steps): 1.9 min on 16 vCPUs (Intel Xeon).", "Our DFT code, PBEsol+U single point with band energies, 2 runs (60 atoms, 60 k-points, spin-polarised): 82 s (bands at 21 k-points) and 2.7 min (bands at 40 k-points) on 16 vCPUs.", "Our DFT code, PBEsol+U DFPT permittivity and Born charges with their ground state (60 atoms, 36 k-points, further k-points of its own for the field's response, spin-polarised): 5.6 min on 16 vCPUs (Intel Xeon).", "phonopy, phonon spectrum and thermal properties from given force constants (30 atoms): 11 s on 4 vCPUs (AMD EPYC).", "phonopy, phonon density of states from given force constants (30 atoms): 6 s on 4 vCPUs (AMD EPYC).", "Together these used 370 vCPU-hours."]}}